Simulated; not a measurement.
{"formula": "ZrNi4In", "space_group": "F-43m", "property": "magnetic ground state among collinear orders", "method": {"name": "r²SCAN", "program": "dft", "known_error": "On metals of V to Ni other than oxides and halides in our tests, it told rightly whether a magnet has a net moment or is an antiferromagnet in 82 of 96, made strong magnets' net moments 14% too large on average, and gave moments to 13 of 22 that have no magnetic order."}, "notes": ["The moments are spins alone, and a site's is that within a sphere whose radius is about 0.4 of its atom's shortest bond.", "The polarisation is averaged over about 0.1 eV."], "caution": "Some of these results are doubtful; see the notes after them.", "values": {"magnetic_order": "ferromagnetic", "kind_of_order_is_decided_in_this_method": false, "net_moment_μB_per_formula_unit": 0.23, "magnetisation_T": 0.033, "site_moments_μB": {"Ni": 0.08}, "spin_polarisation_at_fermi_level_percent": 19, "list_of_orders": [{"order": "parallel spins", "energy_meV_per_magnetic_atom": 0}, {"order": "no moments", "energy_meV_per_magnetic_atom": 0.4}]}, "structure": {"cell": {"a": 6.862}, "sites": [["Zr", "4a", 0, 0, 0], ["Ni", "16e", 0.6248, 0.6248, 0.6248], ["In", "4c", 0.25, 0.25, 0.25]], "relaxed_in": "r²SCAN", "starting_structure": "a calculated one from the Materials Project"}, "ground_state": {"method": "r²SCAN", "program": "dft", "energy_above_hull_meV_per_atom": 0}, "notes_on_the_results": {"notes": ["By their coarse meshes of k-points, the list's energies can be several meV off.", "The magnetic order is undecided, since the lowest states are too close to rank with confidence. The values are for one of them. DFT often gives a metal weak moments that the real one lacks, so this one's may not be real.", "This is the lowest state found from seven collinear starts. The list's distances and energies, per Ni, are from rougher runs with fewer k-points, on the structure relaxed from parallel spins. With the full k-points, and relaxed only where that promised a gain, the best other state lies 0.4 meV per Ni higher."]}}